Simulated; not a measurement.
{"formula": "Cu2Au6Ge", "space_group": "C2/m", "property": "Mössbauer parameters", "of": {"nucleus": "197Au"}, "method": {"name": "r²SCAN", "program": "dft", "known_error": "Those of linear gold(I) were 11 to 38% too small, and those of square-planar gold(III) up to 1.9 mm/s off, most of all where the measured one is near zero."}, "notes": ["Spin–orbit coupling is left out, which can move the gradients at and beside Au. In our tests it moved some heavy elements' by next to nothing, and Bi's in Bi₂Se₃ by over half.", "Where the asymmetry is near 1, the signs and Vzz's axis say little."], "caution": "Some of these results are doubtful; see the notes after them.", "structure": {"cell": {"a": 11.576, "b": 4.007, "c": 6.554, "beta": 106.09}, "sites": [["Cu", "4i", 0.4375, 0, 0.6335], ["Au", "4i", 0.1009, 0, 0.6754], ["Au", "4i", 0.2153, 0, 0.337], ["Au", "4i", 0.3442, 0, 0.9911], ["Ge", "2a", 0, 0, 0]], "relaxed_in": "r²SCAN", "starting_structure": "a calculated one from the Alexandria database"}, "values": {"sites": {"Au1": {"isomer_shift_mm_per_s": null, "quadrupole_splitting_mm_per_s": -0.48, "Vzz_1e21_V_per_m2": -4.03, "asymmetry": 0.91, "Vzz_axis": "at 66° to its shortest bond (to Ge)"}, "Au2": {"isomer_shift_mm_per_s": null, "quadrupole_splitting_mm_per_s": 0.61, "Vzz_1e21_V_per_m2": 5.6, "asymmetry": 0.42, "Vzz_axis": "at 54° to its shortest bond (to Cu)"}, "Au3": {"isomer_shift_mm_per_s": null, "quadrupole_splitting_mm_per_s": 0.92, "Vzz_1e21_V_per_m2": 7.71, "asymmetry": 0.9, "Vzz_axis": "along a"}}}, "ground_state": {"method": "r²SCAN", "program": "dft", "energy_above_hull_meV_per_atom": 66, "magnetic_order": "none"}, "notes_on_the_results": {"notes": ["The parameters are for atoms at rest. Velocities are for the γ ray of 77.3 keV. The splitting has the sign of eQVzz, for the ground level's tabulated quadrupole moment Q of +547 mb (Stone, IAEA, INDC(NDS)-0833, 2021). A site's number counts its element's sites in the structure's order.", "At Au1 the isomer shift comes out as +0.40 mm/s.", "At Au1, a coarser mesh of k-points changes the quadrupole splitting by 0.02 mm/s.", "At Au2 the isomer shift comes out as +0.29 mm/s.", "At Au3 the isomer shift comes out as +0.62 mm/s.", "By Löwdin's projections in the DFT code, Au1's d orbitals hold 9.74 electrons, and dxy + dx²−y² − (dxz + dyz)/2 − dz² is −0.01, with z along the axis of Vzz; Au2's d orbitals hold 9.75 electrons, and dxy + dx²−y² − (dxz + dyz)/2 − dz² is +0.01, with z along the axis of Vzz; Au3's d orbitals hold 9.71 electrons, and dxy + dx²−y² − (dxz + dyz)/2 − dz² is +0.01, with z along the axis of Vzz. These counts move charge from anions to cations, so they compare only between sites with like neighbours, and to about 0.03 electron. A positive imbalance makes Vzz more positive, but uneven p orbitals, which aren't counted, often outweigh it.", "The isomer shift is against a source in Pt, from the density at the nucleus by a straight line that is fitted to the measured shifts of 12 sites. It misses those by nearly a fifth of their range, so the shift isn't given as a value."]}, "run_times": {"this_property": ["r²SCAN single point with electric field gradients (9 atoms, 2,640 k-points): 2.3 min on 16 vCPUs (Intel Xeon).", "r²SCAN single point with electric field gradients on a coarser k-mesh as a check (9 atoms, 1,280 k-points): 3.3 min on 4 vCPUs (Intel Xeon).", "r²SCAN single point (9 atoms, 672 k-points): 25 s on 16 vCPUs (AMD EPYC).", "Together these used 56 vCPU-minutes."]}}